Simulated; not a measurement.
{"formula": "Cu2MgO4", "space_group": "Cmcm", "property": "relaxed structure and formation energy", "method": {"name": "r²SCAN", "program": "dft", "known_error": "On oxides and halides in our tests, it missed measured formation enthalpies by 0.07 eV per atom and volumes by 1% on average. Its competing phases and elements may have used any of our builds. Put on one zero, their energies agreed within 0.13 meV per atom in nine of ten, but about one magnetic run in fifty ended in another state."}, "notes": ["A learned potential took the relaxation's first steps, and DFT finished it. No distortion of lower symmetry was looked for, except any that an order of spins or orbitals brings, so the crystal may be unstable against one.", "The hull is built from a list of measured and predicted phases of these elements, in the same method. Most of those were relaxed by a learned potential and then loosely by DFT, which in a few left the potential's cell as it was.", "In our tests the cohesive energies of 22 transition metals missed by 0.4 eV per atom on average, and a compound carries its elements' errors in proportion.", "A label such as O1 counts that element's sites, in the structure's order.", "The formation energy is relative to fcc Cu, hcp Mg and O₂ molecules.", "Its gap is called direct or indirect in the zone of the magnetic cell, which is twice as large as the crystal's primitive cell and folds its bands.", "r²SCAN can choose the wrong magnetic order, or give one to a crystal that really has none."], "caution": "Some of these results are doubtful; see the notes after them.", "structure": {"cell": {"a": 2.868, "b": 9.418, "c": 9.474}, "sites": [["Cu", "8f", 0, 0.3665, 0.0708], ["Mg", "4c", 0, 0.1084, 0.25], ["O", "4a", 0, 0, 0], ["O", "4c", 0, 0.46, 0.25], ["O", "8f", 0, 0.2742, 0.6141]], "relaxed_in": "r²SCAN", "before_relaxation": {"source": "a calculated one from the Materials Project", "space_group": "Cmcm", "cell": {"a": 2.942, "b": 9.651, "c": 9.321}, "sites": [["Cu", "8f", 0, 0.3673, 0.0708], ["Mg", "4c", 0, 0.1078, 0.25], ["O", "4a", 0, 0, 0], ["O", "4c", 0, 0.4594, 0.25], ["O", "8f", 0, 0.2801, 0.6141]]}}, "values": {"formation_energy_eV_per_atom": -1.222, "energy_above_hull_meV_per_atom": 74, "cohesive_energy_eV_per_atom": 4.2, "band_gap_eV": 0.22, "gap_is_direct": false, "least_direct_gap_eV": 0.57, "density_g_per_cm3": 5.59, "volume_Å3_per_atom": 9.14, "magnetic_order": "antiferromagnetic", "kind_of_order_is_decided_in_this_method": true, "net_moment_μB_per_formula_unit": 0.0, "dimensions_of_bonding": 3, "is_polar": false, "nearest_neighbours_Å": {"Cu–O": 1.91, "Mg–O": 2.0}, "neighbours": {"Cu": "6 O at 1.91 to 2.02 Å [CuO₆ octahedron, angles 84 to 97°]", "Mg": "8 O (2 at 2.00, 4 at 2.22 and 2 at 2.58 Å)", "O1": "4 Cu at 2.02 Å and 2 Mg at 2.58 Å", "O2": "2 Cu at 1.91 Å and 2 Mg at 2.00 Å", "O3": "3 Cu (1 at 1.95 and 2 at 2.00 Å) and 2 Mg at 2.22 Å"}, "shortest_distances_of_other_pairs_Å": {"Cu–Cu": 2.85, "Mg–Mg": 2.87, "Cu–Mg": 2.96}, "lowest_mixture_of_other_formulas": [{"formula": "Cu3O4", "space_group": "P2_1/c", "share_of_atoms": 0.667, "formation_energy_eV_per_atom": -0.668, "structure_is_by_analogy": true}, {"formula": "MgO", "space_group": "Fm-3m", "share_of_atoms": 0.286, "formation_energy_eV_per_atom": -2.973, "structure_is_from": "the Materials Project"}, {"formula": "O2", "space_group": "C2/m", "share_of_atoms": 0.048, "formation_energy_eV_per_atom": -0.028, "structure_is_from": "the Materials Project"}], "energy_above_that_mixture_meV_per_atom": 74}, "notes_on_the_results": {"notes": ["Through its 6 O, Cu shares edges with 5 Cu and 5 Mg, and corners with 3 Cu (Cu–O–Cu 125 to 180°) and 2 Mg. Through its 8 O, Mg shares faces with 2 Mg, edges with 10 Cu, and corners with 4 Cu and 2 Mg.", "Another structure of this formula, one from the Materials Project in space group I4_1/a, lies 63 meV per atom below the crystal. That structure has a formation energy of −1.285 eV per atom and 9.6 Å³ per atom, and is listed with 14 atoms in its primitive cell. On its own mesh of k-points, that structure's gap is 0.9 eV in r²SCAN (a full calculation, which looks between those k-points, may find it up to 1 eV narrower, or closed).", "Without a U, the gap in r²SCAN of a compound with moments on an open d shell can be several times too narrow."]}, "run_times": {"relaxation_and_ground_state": ["The learned potential PET-MAD, first guess at the structure, which DFT may not use (14 atoms): 10 s on 4 vCPUs (Intel Xeon).", "r²SCAN single point, 11 runs (14 atoms): from 10 s (240 k-points, light settings) to 25 s (240 k-points, spin-polarised, light settings) on 4 vCPUs (AMD EPYC), summing to 3.4 min.", "r²SCAN single point, 21 runs (spin-polarised): from 9 s (28 atoms, 120 k-points, light settings) to 26 s (14 atoms, 768 k-points) on 16 vCPUs (AMD EPYC), summing to 5.1 min.", "r²SCAN relaxation, 7 runs (spin-polarised): from 20 s (14 atoms, 324 k-points, 6 steps) to 36 s (14 atoms, 324 k-points, 8 steps) on 16 vCPUs (AMD EPYC), summing to 3.0 min.", "r²SCAN single point with band energies, 3 runs (28 atoms, 162 k-points, spin-polarised): from 16 s (bands at 18 k-points) to 33 s (bands at 108 k-points) on 16 vCPUs (AMD EPYC), summing to 72 s.", "Together these used 2.7 vCPU-hours."]}}